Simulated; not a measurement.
{"material": "amorphous Hf₉₃La₇ oxynitride with 35% N", "nominal_atomic_percent": {"Hf": 34.8, "La": 2.62, "N": 21.9, "O": 40.68}, "how_its_cells_were_made": "The learned potential PET-MAD-S 1.6 cooled 6 melts of about 102 atoms (starting temperature 4300 to 4500 K) at 95 to 300 K/ps, with its pressure corrected to DFT's, to 45% of their starting temperature, and then to 300 K in a few ps. VASP, in r²SCAN+rVV10 without spin, then relaxed each glass's atoms and volume at 0 K. Springs kept the hot anions from pairing. So fast a quench leaves more disorder than a real glass has, and the composition may really crystallise or unmix.", "cell": "Number 5 of 6. One cell's values scatter about the glass's.", "atoms_in_the_cell": {"Hf": 36, "La": 2, "N": 22, "O": 42}, "structure": {"method": "A learned potential's quench, last relaxed in r²SCAN+rVV10 by our DFT code.", "cubic_cell_side_angstrom": 10.992, "positions_angstrom": {"Hf": [[0.3, 10.33, 4.69], [7.98, 4.66, 5.14], [7.56, 4.86, 8.29], [7.06, 3.42, 0.72], [9.78, 1.08, 0.59], [2.0, 1.72, 2.14], [2.34, 5.37, 4.32], [3.31, 0.43, 4.82], [2.57, 2.56, 6.96], [6.8, 0.06, 10.17], [1.49, 3.35, 9.78], [10.71, 6.13, 10.54], [4.51, 2.45, 9.89], [8.24, 7.36, 6.69], [4.36, 8.51, 3.94], [2.16, 7.75, 6.34], [4.76, 8.7, 0.19], [10.24, 8.58, 8.63], [0.86, 0.1, 7.9], [5.27, 0.75, 2.16], [8.17, 1.78, 3.69], [2.15, 8.21, 9.52], [10.19, 4.28, 2.69], [10.15, 7.38, 3.93], [7.51, 9.16, 2.26], [9.5, 2.65, 8.86], [5.69, 6.18, 2.46], [10.72, 9.17, 1.04], [7.56, 7.72, 9.9], [6.14, 1.89, 6.97], [2.58, 6.35, 1.07], [10.79, 5.38, 7.39], [2.14, 0.25, 10.64], [10.44, 2.32, 5.94], [8.65, 10.39, 6.4], [5.09, 3.29, 4.31]], "La": [[4.49, 5.7, 8.64], [4.46, 10.04, 7.89]], "N": [[3.41, 9.73, 10.08], [3.67, 6.98, 10.55], [8.93, 3.73, 7.14], [9.02, 6.47, 8.49], [9.61, 0.56, 4.8], [6.1, 9.13, 9.61], [4.35, 1.64, 6.11], [6.89, 2.77, 5.18], [2.66, 2.34, 0.17], [5.6, 0.95, 8.84], [9.52, 3.32, 4.43], [3.38, 6.98, 4.81], [0.68, 7.04, 8.46], [1.39, 1.01, 5.99], [2.44, 1.21, 8.69], [1.06, 7.62, 0.49], [0.48, 9.91, 9.76], [0.6, 0.34, 1.19], [8.92, 2.51, 1.8], [8.28, 9.01, 8.03], [6.93, 5.88, 6.59], [0.7, 3.39, 7.29]], "O": [[0.59, 5.98, 3.29], [3.78, 1.93, 3.34], [1.76, 0.21, 3.57], [6.52, 6.12, 9.58], [9.83, 5.2, 0.95], [0.0, 1.95, 10.07], [3.2, 3.72, 8.69], [6.19, 2.59, 2.64], [9.72, 6.28, 5.83], [0.62, 8.31, 5.18], [8.54, 1.05, 9.88], [6.02, 10.17, 1.06], [8.82, 10.29, 0.89], [1.55, 5.01, 10.95], [6.82, 0.06, 6.5], [9.56, 7.99, 10.57], [3.72, 5.28, 2.56], [7.22, 0.06, 3.08], [5.98, 1.58, 0.33], [1.4, 5.81, 6.1], [8.08, 3.63, 9.94], [10.6, 9.75, 6.89], [1.04, 3.34, 2.79], [4.73, 10.49, 3.68], [6.98, 5.14, 1.54], [3.38, 9.51, 5.55], [3.53, 7.61, 7.89], [5.29, 3.98, 10.77], [9.15, 8.06, 2.25], [10.66, 4.43, 9.34], [8.88, 5.71, 3.58], [6.25, 7.94, 3.54], [3.49, 0.24, 1.32], [3.3, 3.9, 5.31], [6.67, 7.72, 0.92], [0.06, 9.22, 3.03], [8.7, 8.72, 5.12], [5.85, 3.59, 8.11], [9.8, 1.07, 7.51], [3.99, 7.89, 2.07], [2.02, 9.48, 7.65], [6.06, 5.06, 4.07]]}}, "density": {"method": "The volume that VASP's r²SCAN+rVV10 gave after the learned potential's quench.", "known_error": "It was 4% from the measured density (root mean square) in 45 oxide glasses and dense films.", "g_per_cm3": 9.61}, "thermal_conductivity": {"method": "Calculated by the harmonic theory of Allen and Feldman, in r²SCAN+rVV10 without spin, by our plane-wave PAW DFT code. That relaxed the cell's atoms again at its volume, to 0.003 eV/Å, and found its force constants by perturbation theory, at 500 eV and Γ. They were interpolated to 4×4×4 wavevectors, with the long-ranged forces of the Born charges. A mode's diffusivity sums its couplings to the others by the heat flux, and we gave that sum's delta function a Gaussian's standard deviation of 1.1 meV, which is four spacings of the lower half of the modes. The modes have Bose–Einstein statistics, and the structure is frozen at every temperature. Anharmonicity, the long free paths of sound waves, any electrons' heat and a film's interfaces are left out.", "known_error": "It usually reads low, and it failed its check on films. For about 55 bulk oxide glasses at room temperature, it gave a median 0.8 of the measured value, and 0.65 to 1.1 for eight in ten. About a quarter of those were measured as diffusivities, which we multiplied by our own heat capacities. For 19 oxide and nitride films the median was 0.8 too, but that range was 0.5 to 1.6, and it predicted the changes between one laboratory's films no better than assuming none. In–Zn and In–Ga–Zn oxides read 0.45 to 0.75, and no oxide of Hf or Zr could be checked. Other temperatures are nearly unchecked, and the cold values can be much lower still, as Si₃N₄'s was at 100 K.", "at_300_k_w_per_m_k": 0.774, "along_x_y_and_z_at_300_k_w_per_m_k": [0.73, 0.818, 0.775], "by_temperature_w_per_m_k": {"100 K": 0.387, "150 K": 0.525, "200 K": 0.634, "250 K": 0.715, "300 K": 0.774, "400 K": 0.849, "500 K": 0.891, "600 K": 0.916}}, "dielectric_response": {"method": "Perturbation theory in r²SCAN+rVV10 by our DFT code, on a shifted 2×2×2 mesh, with the ions' part from the harmonic modes at Γ. One soft mode can dominate that part in a cell.", "known_error": "These weren't themselves checked against measurements. In 356 oxide cells both constants were a median 2% above those of a method in VASP, whose static constant erred by about 25% against measured oxides. That one was 1.6 to 1.8 times too high for five of nine films with much La or Zr, and only 0.4 to 0.6 of the four highest measured constants, those of Nb₂O₅, SrTa₂O₆, LaLuO₃ and a bismuth borate.", "electronic_dielectric_constant": 5.48, "static_dielectric_constant": 23.7, "mean_born_charges_e": {"Hf": 4.84, "La": 4.32, "N": -3.23, "O": -2.66}}, "notes_on_the_results": {"remarks": ["2 of the 6 melts showed Bragg peaks at first, and ended amorphous only when cooled again, faster."]}, "run_times": ["r²SCAN+rVV10 relaxation, perturbation theory with a field and Allen–Feldman sums in our DFT code (102 atoms): 1,093 s on 16 vCPUs (AMD EPYC)."]}